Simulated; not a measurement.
{"formula": "C20H12ClO2PS", "space_group": "P-1", "property": "electric field gradients and quadrupole couplings", "method": {"name": "r²SCAN+rVV10", "program": "dft", "known_error": "In our tests on 74 crystals, 83 quadrupole couplings of various elements lay typically 10% from the measured ones, and within 25% four times in five, though small ones can be far off."}, "notes": ["The gradients are for atoms at rest. Vzz is the tensor's principal value of largest size. A coupling is the size of eQVzz/h, for the isotope's tabulated quadrupole moment Q (Stone, IAEA, INDC(NDS)-0833, 2021). A site's number counts its element's sites in the structure's order.", "Our tests had no ²H. Where water or a CH₃, NH₃ or NH₄ group turns, a measured coupling is an average, and can be far smaller.", "The remaining notes are on the crystal's structure and ground state.", "In a crystal of molecules, the gap in r²SCAN+rVV10 was typically 35 to 45% narrower than by G₀W₀ in our tests."], "caution": "Some of these results are doubtful; see the notes after them.", "structure": {"cell": {"a": 8.61, "b": 8.865, "c": 11.279, "alpha": 74.26, "beta": 88.2, "gamma": 75.42}, "sites": [["C", "2i", 0.0051, 0.1897, 0.344], ["C", "2i", 0.0245, 0.6967, 0.5906], ["C", "2i", 0.0738, 0.2838, 0.5127], ["C", "2i", 0.1353, 0.0506, 0.3787], ["C", "2i", 0.1583, 0.2488, 0.0226], ["C", "2i", 0.1711, 0.9269, 0.3166], ["C", "2i", 0.1944, 0.95, 0.0665], ["C", "2i", 0.1919, 0.3892, 0.9522], ["C", "2i", 0.2002, 0.1498, 0.5493], ["C", "2i", 0.2255, 0.0992, 0.9971], ["C", "2i", 0.234, 0.0305, 0.4843], ["C", "2i", 0.2648, 0.8089, 0.0345], ["C", "2i", 0.2917, 0.7878, 0.3624], ["C", "2i", 0.294, 0.3871, 0.8525], ["C", "2i", 0.3294, 0.0971, 0.8957], ["C", "2i", 0.3614, 0.8904, 0.5235], ["C", "2i", 0.3684, 0.8072, 0.9355], ["C", "2i", 0.3604, 0.2433, 0.825], ["C", "2i", 0.3898, 0.7697, 0.4653], ["C", "2i", 0.4, 0.9487, 0.8683], ["H", "2i", 0.048, 0.3729, 0.5649], ["H", "2i", 0.0737, 0.796, 0.7336], ["H", "2i", 0.0814, 0.2518, 0.1003], ["H", "2i", 0.1255, 0.5914, 0.6185], ["H", "2i", 0.1416, 0.502, 0.9753], ["H", "2i", 0.2754, 0.1325, 0.6296], ["H", "2i", 0.3222, 0.4978, 0.7988], ["H", "2i", 0.4241, 0.6924, 0.9168], ["H", "2i", 0.4361, 0.8773, 0.6029], ["H", "2i", 0.4399, 0.2395, 0.749], ["H", "2i", 0.4831, 0.9481, 0.7938], ["H", "2i", 0.485, 0.6601, 0.4977], ["P", "2i", 0.1912, 0.606, 0.2401], ["O", "2i", 0.2372, 0.6631, 0.0947], ["O", "2i", 0.3269, 0.6629, 0.3083], ["S", "2i", 0.0552, 0.9374, 0.1859], ["Cl", "2i", 0.3442, 0.3673, 0.2632]], "relaxed_in": "r²SCAN+rVV10", "starting_structure": "a measured one from the Crystallography Open Database"}, "values": {"sites": {"C1": {"Vzz_1e21_V_per_m2": 2.54, "asymmetry": 0.34}, "C2": {"Vzz_1e21_V_per_m2": 3.05, "asymmetry": 0.16}, "C3": {"Vzz_1e21_V_per_m2": 2.86, "asymmetry": 0.2}, "C4": {"Vzz_1e21_V_per_m2": 2.62, "asymmetry": 0.32}, "C5": {"Vzz_1e21_V_per_m2": 2.62, "asymmetry": 0.3}, "C6": {"Vzz_1e21_V_per_m2": -1.8, "asymmetry": 0.86}, "C7": {"Vzz_1e21_V_per_m2": 1.78, "asymmetry": 0.94}, "C8": {"Vzz_1e21_V_per_m2": 3.22, "asymmetry": 0.09}, "C9": {"Vzz_1e21_V_per_m2": 2.91, "asymmetry": 0.31}, "C10": {"Vzz_1e21_V_per_m2": 2.62, "asymmetry": 0.38}, "C11": {"Vzz_1e21_V_per_m2": 2.6, "asymmetry": 0.21}, "C12": {"Vzz_1e21_V_per_m2": -3.71, "asymmetry": 0.39}, "C13": {"Vzz_1e21_V_per_m2": -3.59, "asymmetry": 0.48}, "C14": {"Vzz_1e21_V_per_m2": 2.86, "asymmetry": 0.2}, "C15": {"Vzz_1e21_V_per_m2": 2.54, "asymmetry": 0.22}, "C16": {"Vzz_1e21_V_per_m2": 3.23, "asymmetry": 0.14}, "C17": {"Vzz_1e21_V_per_m2": 2.38, "asymmetry": 0.5}, "C18": {"Vzz_1e21_V_per_m2": 2.94, "asymmetry": 0.28}, "C19": {"Vzz_1e21_V_per_m2": 2.27, "asymmetry": 0.51}, "C20": {"Vzz_1e21_V_per_m2": 3.15, "asymmetry": 0.24}, "H1": {"Vzz_1e21_V_per_m2": 2.88, "asymmetry": 0.06, "isotope": "2H", "quadrupole_coupling_size_MHz": 0.199, "highest_NQR_line_MHz": 0.152}, "H2": {"Vzz_1e21_V_per_m2": 2.86, "asymmetry": 0.06, "isotope": "2H", "quadrupole_coupling_size_MHz": 0.198, "highest_NQR_line_MHz": 0.152}, "H3": {"Vzz_1e21_V_per_m2": 2.89, "asymmetry": 0.07, "isotope": "2H", "quadrupole_coupling_size_MHz": 0.2, "highest_NQR_line_MHz": 0.154}, "H4": {"Vzz_1e21_V_per_m2": 2.88, "asymmetry": 0.07, "isotope": "2H", "quadrupole_coupling_size_MHz": 0.199, "highest_NQR_line_MHz": 0.153}, "H5": {"Vzz_1e21_V_per_m2": 2.87, "asymmetry": 0.06, "isotope": "2H", "quadrupole_coupling_size_MHz": 0.199, "highest_NQR_line_MHz": 0.152}, "H6": {"Vzz_1e21_V_per_m2": 2.89, "asymmetry": 0.07, "isotope": "2H", "quadrupole_coupling_size_MHz": 0.2, "highest_NQR_line_MHz": 0.153}, "H7": {"Vzz_1e21_V_per_m2": 2.87, "asymmetry": 0.06, "isotope": "2H", "quadrupole_coupling_size_MHz": 0.199, "highest_NQR_line_MHz": 0.152}, "H8": {"Vzz_1e21_V_per_m2": 2.86, "asymmetry": 0.06, "isotope": "2H", "quadrupole_coupling_size_MHz": 0.198, "highest_NQR_line_MHz": 0.151}, "H9": {"Vzz_1e21_V_per_m2": 2.89, "asymmetry": 0.06, "isotope": "2H", "quadrupole_coupling_size_MHz": 0.2, "highest_NQR_line_MHz": 0.153}, "H10": {"Vzz_1e21_V_per_m2": 2.92, "asymmetry": 0.06, "isotope": "2H", "quadrupole_coupling_size_MHz": 0.201, "highest_NQR_line_MHz": 0.154}, "H11": {"Vzz_1e21_V_per_m2": 2.84, "asymmetry": 0.06, "isotope": "2H", "quadrupole_coupling_size_MHz": 0.196, "highest_NQR_line_MHz": 0.15}, "H12": {"Vzz_1e21_V_per_m2": 2.87, "asymmetry": 0.06, "isotope": "2H", "quadrupole_coupling_size_MHz": 0.198, "highest_NQR_line_MHz": 0.152}, "P": {"Vzz_1e21_V_per_m2": -13.3, "asymmetry": 0.04}, "O1": {"Vzz_1e21_V_per_m2": 16.0, "asymmetry": 0.46, "isotope": "17O", "quadrupole_coupling_size_MHz": 9.88, "highest_NQR_line_MHz": 2.85}, "O2": {"Vzz_1e21_V_per_m2": 15.6, "asymmetry": 0.52, "isotope": "17O", "quadrupole_coupling_size_MHz": 9.64, "highest_NQR_line_MHz": 2.76}, "S": {"Vzz_1e21_V_per_m2": -22.7, "asymmetry": 0.75, "isotope": "33S", "quadrupole_coupling_size_MHz": 38.0, "highest_NQR_line_MHz": 20.7}, "Cl": {"Vzz_1e21_V_per_m2": 22.3, "asymmetry": 0.08, "Vzz_axis": "towards a neighbouring P", "isotope": "35Cl", "quadrupole_coupling_size_MHz": 44.1, "highest_NQR_line_MHz": 22.1}}}, "ground_state": {"method": "r²SCAN+rVV10", "program": "dft", "energy_above_hull_meV_per_atom": 210, "magnetic_order": "none"}, "notes_on_the_results": {"notes": ["By Löwdin's projections, Cl's p orbital along the axis of Vzz holds 1.50 electrons, and the two across it 1.93 each on average. These counts move charge from anions to cations, so they compare only between sites with like neighbours, and to about 0.03 electron. In our tests such counts followed large changes of a gradient, but not always those of about 10%.", "Where the asymmetry is near 1, Vzz's sign and axis say little."]}, "run_times": {"this_property": ["r²SCAN+rVV10 single point with electric field gradients (74 atoms, 60 k-points): 39 s on 16 vCPUs (Intel Xeon).", "r²SCAN+rVV10 single point (74 atoms, 60 k-points): 72 s on 16 vCPUs (Intel Xeon).", "Together these used 30 vCPU-minutes."]}}